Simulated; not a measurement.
{"formula": "SiP", "space_group": "Cmc2_1", "property": "an insulator's quasiparticle gap, as photoemission measures it", "method": {"name": "G₀W₀, starting from the crystal as relaxed in r²SCAN+rVV10", "program": "dft", "settings": {"start": "HSE06"}, "as_run": ["G₀W₀ from HSE06, by the DFT code, on the structure that r²SCAN+rVV10 relaxed in the DFT code, with the screening's full dependence on frequency and without spin–orbit coupling or phonons."], "by_quantity": ["band gap, least direct gap: G₀W₀ from HSE06"], "in_general": "One step of many-body perturbation theory corrects a starting functional's band edges for screened exchange and correlation. Excitons, phonons and spin–orbit coupling, which usually lower absorption edges, are left out. Started from r²SCAN it averaged 0.1 eV above 24 simple solids' measured gaps, and started from HSE06 0.3, scattering by 0.2. From r²SCAN, shallow filled d levels left gaps too narrow, by 1.4 eV in CuCl and 0.5 in ZnO, probably partly because our basis is incomplete. The DFT code calculates the quasiparticle levels. Our own scripts extrapolate them in plane waves and k-points, interpolate the corrections onto the crystal's denser bands, and for heavy atoms may estimate spin–orbit coupling from its effect in r²SCAN."}, "notes": ["G₀W₀ from HSE06, by the DFT code, on the structure that r²SCAN+rVV10 relaxed in the DFT code, with the screening's full dependence on frequency and without spin–orbit coupling or phonons."], "caution": "Some of these results are doubtful; see the notes after them.", "values": {"band_gap_by_G₀W₀_from_HSE06_in_eV": 2.24, "least_direct_gap_by_G₀W₀_from_HSE06_in_eV": 2.39, "excess_of_the_least_direct_gap_over_the_band_gap_by_G₀W₀_from_HSE06_in_eV": 0.16}, "structure": {"cell": {"a": 3.518, "b": 20.508, "c": 13.827}, "sites": [["Si", "4a", 0, 0.0599, 0], ["Si", "4a", 0, 0.1707, 0.0416], ["Si", "4a", 0, 0.2021, 0.6129], ["Si", "4a", 0, 0.205, 0.4438], ["Si", "4a", 0, 0.4326, 0.9288], ["Si", "4a", 0, 0.4356, 0.0981], ["P", "4a", 0, 0.0004, 0.6401], ["P", "4a", 0, 0.1138, 0.3521], ["P", "4a", 0, 0.2311, 0.9018], ["P", "4a", 0, 0.3106, 0.6423], ["P", "4a", 0, 0.3444, 0.1897], ["P", "4a", 0, 0.4589, 0.3993]], "relaxed_in": "r²SCAN+rVV10", "starting_structure": "a measured one from the Crystallography Open Database"}, "notes_on_the_results": {"notes": ["Band gap by G₀W₀: 2.24 eV, indirect, from Γ to a point near k = (0.36, 0.93, 0). The least direct gap is 2.39 eV, at Γ. Here k is in the reciprocal axes of the conventional cell.", "In HSE06, G₀W₀'s two edge states lie 1.88 eV apart. With bare exact exchange in place of HSE06's exchange and correlation they would lie 6.8 eV apart, so screening takes back 4.5 eV. The quasiparticles' weights Z are 0.78 at the top and 0.80 at the bottom.", "Convergence: 20 k-points, with the screening and the empty bands cut off at 100 eV, give an unconverged 2.14 eV. Extrapolating the mesh, from 10 and 20 points, changes that by −0.01 eV. Extrapolating the basis, by runs with harder PAW files and cutoffs of up to 260 eV on a coarser mesh, from r²SCAN, and by a remainder that is fitted to higher cutoffs in small cells, changes it by +0.11 eV. An edge lies between the mesh's points, where the correction is interpolated. The numerical error is about ±0.06 eV, mostly from the basis."], "on_the_method": {"caveats": ["An edge lies between the mesh's points, where the correction is interpolated. The numerical error is about ±0.06 eV, mostly from the basis."], "uncertainty_of_the_calculation": {"band gap": "0.06 eV"}}}, "run_times": {"this_calculation": ["G₀W₀@HSE06 quasiparticle energies with their ground state, 2 runs (24 atoms, 1,186 bands, 100 eV screening cutoff): 22 min (10 k-points) and 2.4 h (20 k-points) on 16 vCPUs (AMD EPYC).", "G₀W₀@r²SCAN quasiparticle energies with their ground state, 2 runs (24 atoms, 3 k-points): 3.2 min (1,186 bands, 100 eV screening cutoff) and 12 min (1,272 bands, 105 eV screening cutoff) on 4 vCPUs (AMD EPYC).", "G₀W₀@r²SCAN quasiparticle energies with their ground state (24 atoms, 3 k-points, 2,454 bands, 165 eV screening cutoff): 10 min on 16 vCPUs (AMD EPYC).", "G₀W₀@r²SCAN quasiparticle energies with their ground state (24 atoms, 3 k-points, 4,802 bands, 260 eV screening cutoff): 16 min on 60 vCPUs (AMD EPYC).", "r²SCAN+rVV10 single point with band energies (24 atoms, 20 k-points, bands at 7 k-points): 22 s on 4 vCPUs (AMD EPYC).", "Together these used 64 vCPU-hours."]}}